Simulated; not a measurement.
{"formula": "SnAsSe4", "space_group": "C2/m", "property": "Bader charges", "method": {"name": "r²SCAN+rVV10, with Bader's analysis of the density", "program": "our DFT code", "known_error": "In our tests on over 100 crystals, our DFT code's and VASP's mean charges of an element differed by 0.01 e in the median, and by about 0.3 e at most, in perchlorates, where our DFT code's match a calculation with all the electrons."}, "notes": ["Sites are numbered by element in the order of the structure's list, and are given only where an element's atoms differ by 0.05 e or more.", "A Bader charge is not an oxidation state: in a salt it's usually smaller, and in an alloy it also counts how the atoms share the space.", "Our own script averages the atoms' charges, and gives any maximum of the density on a bond between two like atoms of a non-metal or metalloid to those atoms.", "Electrons between the atoms, as in an electride, count as an atom's unless the density has a maximum there.", "The values leave out spin–orbit coupling."], "structure": {"cell": {"a": 13.783, "b": 3.708, "c": 6.508, "beta": 117.01}, "sites": [["Sn", "2a", 0, 0, 0], ["As", "2d", 0, 0.5, 0.5], ["Se", "4i", 0.1283, 0, 0.4645], ["Se", "4i", 0.3721, 0, 0.0494]], "relaxed_in": "r²SCAN+rVV10", "starting_structure": "a calculated one from the Alexandria database"}, "values": {"mean_charges_e": {"Sn": 1.36, "As": 0.64, "Se": -0.5}, "charges_of_unlike_sites_e": {"Se1": -0.43, "Se2": -0.57}, "mean_basin_volumes_Å3": {"Sn": 16.3, "As": 16.3, "Se": 28.9}}, "ground_state": {"method": "r²SCAN+rVV10", "program": "our DFT code", "energy_above_hull_meV_per_atom": 83, "magnetic_order": "none"}, "run_times": {"this_property": ["Our DFT code, r²SCAN+rVV10 single point with Bader charges (6 atoms, 648 k-points): 16 s on 16 vCPUs (Intel Xeon)."]}}